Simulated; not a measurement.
{"formula": "BaRhV2O8", "space_group": "P-3", "property": "orbital make-up of the electronic states", "method": {"name": "r²SCAN, with Löwdin's projections of the states", "program": "our DFT code", "known_error": "In our tests on 61 crystals, our DFT code and VASP agreed within 0.05 eV on a centre and 1 point on a share nine times in ten, but another choice of orbitals often changes a share by 10 to 60% of itself, and typically moves a centre by 0.1 eV, or by 0.3 for an early metal's d and 0.7 for a metal's p."}, "notes": ["Our DFT code projects the states on free atoms' orbitals, made orthogonal by Löwdin's method, and our own script averages over energy, so counts and shares are approximate.", "A shell's centre is the mean energy of the middle 80% of its filled states, over all its element's atoms, and its marks are the means around their 10% and 90% points. Its count includes its share of the bonds, so a formally empty shell has one too.", "What a shell has below the lowest energy that is counted, as in the 2s bands of N, O and F, is left out, so its count can be short.", "Energies are from the valence-band top, and states are counted down to −12 eV, or −17 for Ba 5p. A shell may have gaps between its marks, so its centre is a mean and needn't be a level. Weight in a distant band can pull a mark far out, and the centre too.", "The shares of the highest filled and the lowest empty state are means over any states that are degenerate with them. Those within 0.3 eV can differ, since a flatter band nearby can outweigh that state.", "The rest of the states lies in shells that aren't named, such as most elements' outer s, or in no orbital, as between the atoms. Most metals' empty p shells aren't projected on, so their neighbours' counts and shares take in part of that weight.", "The empty d shell of Ba is projected on for the shares, and not for the counts.", "The d shell of Ba is wide enough to take in part of the neighbours' states, so its weight in the filled states can be too high.", "These states are calculated without spin–orbit coupling, which would split Ba 5p.", "The remaining notes are on the crystal's structure and ground state.", "r²SCAN can choose the wrong magnetic order, or give one to a crystal that really has none."], "caution": "The crystal's structure or ground state is in some doubt; see the notes after the results.", "structure": {"cell": {"a": 5.223, "c": 7.322}, "sites": [["Ba", "1a", 0, 0, 0], ["Rh", "1b", 0, 0, 0.5], ["V", "2d", "1/3", "2/3", 0.2743], ["O", "2d", "1/3", "2/3", 0.0485], ["O", "6g", 0.0521, 0.3186, 0.3365]], "relaxed_in": "r²SCAN", "starting_structure": "a calculated one from the Alexandria database"}, "values": {"filled_shells": {"Ba 5p": {"electrons_per_atom": 5.9, "centre_eV": -11.16, "lower_mark_eV": -11.2, "upper_mark_eV": -10.7}, "Rh 4d": {"electrons_per_atom": 6.8, "centre_eV": -3.39, "lower_mark_eV": -6.2, "upper_mark_eV": -0.2}, "V 3d": {"electrons_per_atom": 3.0, "centre_eV": -3.82, "lower_mark_eV": -5.6, "upper_mark_eV": -2.0}, "O 2p": {"electrons_per_atom": 4.8, "centre_eV": -3.07, "lower_mark_eV": -5.5, "upper_mark_eV": -1.3}}, "shares_within_0.3_eV_of_the_valence_band_top_percent": {"Rh 4d": 52, "O 2p": 39, "V 3d": 6, "Ba 5d": 1, "the rest": 3}, "shares_within_0.3_eV_of_the_conduction_band_bottom_percent": {"Rh 4d": 54, "O 2p": 36, "V 3d": 7, "Ba 5d": 1, "the rest": 2}, "shares_of_the_highest_filled_state_percent": {"Rh 4d": 51, "O 2p": 40, "V 3d": 5, "Ba 5d": 1, "the rest": 3}, "shares_of_the_lowest_empty_state_percent": {"Rh 4d": 52, "O 2p": 37, "V 3d": 9, "Ba 5d": 1, "the rest": 2}}, "ground_state": {"method": "r²SCAN", "program": "our DFT code", "energy_above_hull_meV_per_atom": 66, "magnetic_order": "antiferromagnetic", "kind_of_order_is_decided_in_this_method": false}, "notes_on_the_results": {"notes": ["The highest energy at which Ba 5p holds most of the states is −11.05 eV, and the next band begins 4.65 eV above that.", "The remaining notes are on the crystal's structure and ground state.", "The magnetic order is undecided, since the lowest states are too close to rank with confidence.", "The gap depends on the order: in r²SCAN and on the same k-points, another state, with a net moment of 1.0 μB per formula unit, has a gap that is 0.07 eV narrower.", "Without a U, the gap in r²SCAN of a compound with moments on an open d shell can be several times too narrow.", "The ground state leaves out spin–orbit coupling, which is strong on Rh, and can change or remove the moments, and with them the order and any gap."]}, "run_times": {"this_property": ["Our DFT code, r²SCAN single point with density of states, 2 runs (24 atoms, 147 k-points, 576-point k-mesh for the density of states, spin-polarised): 53 to 59 s each on 16 vCPUs (AMD EPYC).", "Of these, the runs added for the analysis of the shells (methods run: r²SCAN) used 16 vCPU-minutes.", "Of these, the runs added for the analysis of the band edges (methods run: r²SCAN) used 14 vCPU-minutes.", "A calculation may also rest on runs that weren't added for it."]}}